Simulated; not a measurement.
{"formula": "Ce3InS6", "space_group": "P2_12_12", "property": "Bader charges", "method": {"name": "r²SCAN, with Bader's analysis of the density", "program": "our DFT code", "known_error": "In our tests on over 100 crystals, our DFT code's and VASP's mean charges of an element differed by 0.01 e in the median, and by about 0.3 e at most, in perchlorates, where our DFT code's match a calculation with all the electrons."}, "notes": ["Sites are numbered by element in the order of the structure's list, and are given only where an element's atoms differ by 0.05 e or more.", "A Bader charge is not an oxidation state: in a salt it's usually smaller, and in an alloy it also counts how the atoms share the space.", "Our own script averages the atoms' charges, and gives any maximum of the density on a bond between two like atoms of a non-metal or metalloid to those atoms.", "The remaining notes are on the crystal's structure and ground state.", "r²SCAN leaves the 4f electron of trivalent Ce at the Fermi level, which can make an insulator a metal. A partly filled 4f shell has several states in r²SCAN, and a calculation can end in one that is up to 0.1 eV per atom above the lowest.", "Beside the open 4f shell of trivalent Ce, Eu or Yb, the gap in r²SCAN usually opens at the 4f levels, and was 4 to 8 times too narrow in our tests on five oxides.", "r²SCAN can choose the wrong magnetic order, or give one to a crystal that really has none."], "caution": "The crystal's structure or ground state is in some doubt; see the notes after the results.", "structure": {"cell": {"a": 13.931, "b": 16.818, "c": 4.001}, "sites": [["Ce", "4c", 0.042, 0.2212, 0.2463], ["Ce", "4c", 0.1863, 0.6454, 0.2509], ["Ce", "4c", 0.2547, 0.3936, 0.2502], ["In", "2a", 0, 0, 0.7568], ["In", "2b", 0, 0.5, 0.7518], ["S", "4c", 0.021, 0.3975, 0.2517], ["S", "4c", 0.0927, 0.9188, 0.2525], ["S", "4c", 0.1136, 0.1122, 0.7483], ["S", "4c", 0.1083, 0.7473, 0.7512], ["S", "4c", 0.1824, 0.2867, 0.7504], ["S", "4c", 0.1876, 0.519, 0.7521]], "relaxed_in": "r²SCAN", "starting_structure": "a calculated one from the Open Quantum Materials Database"}, "values": {"mean_charges_e": {"Ce": 1.89, "In": 1.44, "S": -1.18}, "charges_of_unlike_sites_e": {"Ce1": 1.89, "Ce2": 1.87, "Ce3": 1.92, "S1": -1.12, "S2": -1.17, "S3": -1.11, "S4": -1.25, "S5": -1.23, "S6": -1.22}, "mean_basin_volumes_Å3": {"Ce": 19.8, "In": 15.3, "S": 26.6}}, "ground_state": {"method": "r²SCAN", "program": "our DFT code", "energy_above_hull_meV_per_atom": 0, "magnetic_order": "ferrimagnetic", "kind_of_order_is_decided_in_this_method": false}, "notes_on_the_results": {"notes": ["The remaining notes are on the crystal's structure and ground state.", "The crystal's relaxation moved far from the starting structure.", "The magnetic order is undecided, since the lowest states are too close to rank with confidence."]}, "run_times": {"this_property": ["Our DFT code, r²SCAN single point with Bader charges (40 atoms, 60 k-points, spin-polarised): 19 min on 32 vCPUs (AMD EPYC)."]}}